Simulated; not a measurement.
{"formula": "CsRbSe3", "space_group": "Cmc2_1", "property": "spin–orbit splittings at the band edges", "method": {"name": "r²SCAN with spin–orbit coupling", "program": "dft", "known_error": "In our tests on 11 semiconductors with no atom heavier than tellurium, r²SCAN's split-off energies were typically 5% under the measured ones (in Carrier and Wei, arXiv:cond-mat/0403409), while its gaps are usually too narrow, and its spin splittings have had only one test against measurement (Sakano et al., arXiv:1205.3005)."}, "notes": ["The bands, and so the gap, were made self-consistent with spin–orbit coupling, with no atom moved.", "Coordinates of k are in the reciprocal axes of the conventional cell."], "caution": "The crystal's structure or ground state is in some doubt; see the notes after the results.", "structure": {"cell": {"a": 8.02, "b": 10.935, "c": 7.973}, "sites": [["Cs", "4a", 0, 0.0692, 0], ["Rb", "4a", 0, 0.4014, 0.2182], ["Se", "4a", 0, 0.2882, 0.6657], ["Se", "8b", 0.2313, 0.3331, 0.8427]], "relaxed_in": "r²SCAN+rVV10", "starting_structure": "a calculated one, made by putting other elements into a structure from the Materials Project or the Crystallography Open Database and relaxing it with the learned potential PET-OMat"}, "values": {"r²SCAN_gap_without_the_coupling_eV": 1.08, "r²SCAN_gap_with_the_coupling_eV": 1.07, "valence_top_at": "near k = (0.62, 0, 0)", "conduction_bottom_at": "zone-boundary point k = (0, 1, 0)", "valence_spin_splitting_meV": 7, "conduction_spin_splitting_meV": 0, "conduction_spin_splitting_coefficient_α_eV_Å": "under 0.05"}, "ground_state": {"method": "r²SCAN+rVV10", "program": "dft", "energy_above_hull_meV_per_atom": 0, "magnetic_order": "none"}, "notes_on_the_results": {"notes": ["Without the coupling, neither edge is a threefold level that lies clear of the other bands, so no split-off energy is given.", "Spins at the valence edge: the band's two branches lie 6.8 meV apart. The edge is a valley away from the k-points at which time reversal makes them meet, so it has no linear coefficient.", "Spins at the conduction edge: the band's two branches lie within 1 meV of each other. Near the zone-boundary point k = (0, 1, 0) they have no splitting that is linear in k, or one with a coefficient under 0.05 eV Å. The fit gives about 0.039, which is too small to be resolved here.", "The remaining notes are on the crystal's structure and ground state.", "Learned potentials relaxed some other structures of this formula and put them higher, and DFT didn't calculate them, so one may still be lower.", "At its size, the gap in r²SCAN+rVV10 is typically 20 to 40% too narrow, by our tests, and can be under half the real one."]}, "run_times": {"this_property": ["r²SCAN single point, 2 runs (10 atoms): 19 s (32 k-points) and 43 s (128 k-points) on 4 vCPUs (Intel Xeon).", "r²SCAN single point with band energies, 3 runs (10 atoms, 32 k-points): from 18 s (bands at 11 k-points) to 37 s (bands at 54 k-points) on 4 vCPUs (Intel Xeon), summing to 79 s.", "r²SCAN+SOC single point with band energies (10 atoms, 32 k-points, with a search for the band edges over many further k-points): 63 s on 16 vCPUs (Intel Xeon).", "Together these used 26 vCPU-minutes."]}}